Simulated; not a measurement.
{"formula": "LaPdPtIn", "space_group": "R3m", "property": "orbital make-up of the electronic states", "method": {"name": "r²SCAN, with Löwdin's projections of the states", "program": "our DFT code", "known_error": "In our tests on 61 crystals, our DFT code and VASP agreed within 0.05 eV on a centre and 1 point on a share nine times in ten, but another choice of orbitals often changes a share by 10 to 60% of itself, and typically moves a centre by 0.1 eV, or by 0.3 for an early metal's d and 0.7 for a metal's p."}, "notes": ["Our DFT code projects the states on free atoms' orbitals, made orthogonal by Löwdin's method, and our own script averages over energy, so counts and shares are approximate.", "A shell's centre is the mean energy of the middle 80% of its filled states, over all its element's atoms, and its marks are the means around their 10% and 90% points. Its count includes its share of the bonds, so a formally empty shell has one too.", "Energies are from the Fermi level, and states are counted down to −12 eV, or −17 for La 5d, In 5s and In 5p. A shell may have gaps between its marks, so its centre is a mean and needn't be a level. Weight in a distant band can pull a mark far out, and the centre too.", "Densities of states are of both spins, and are converged to about 5%, except beside narrow peaks and in dips. Those at the Fermi level are averaged over about 0.1 eV, so beside a steep edge they take in its tail.", "The rest of the states lies in shells that aren't named, such as most elements' outer s, or in no orbital, as between the atoms. Most metals' empty p shells aren't projected on, so their neighbours' counts and shares take in part of that weight.", "The d shell of La is wide enough to take in part of the neighbours' states, so its weight in the filled states and at the Fermi level can be too high.", "The f shell of La is empty in the free atom, so its count is mixed in from other states, and its weight in the filled states and at the Fermi level depends much on the projection.", "These states are calculated without spin–orbit coupling, which would split In 5p and Pt 5d."], "structure": {"cell": {"a": 4.643, "c": 14.359}, "sites": [["La", "3a", 0, 0, 0], ["Pd", "3a", 0, 0, 0.2116], ["Pt", "3a", 0, 0, 0.7865], ["In", "3a", 0, 0, 0.4972]], "relaxed_in": "r²SCAN", "starting_structure": "a calculated one from the Alexandria database"}, "values": {"filled_shells": {"La 5d": {"electrons_per_atom": 2.0, "centre_eV": -2.73, "lower_mark_eV": -5.8, "upper_mark_eV": -0.4}, "La 4f": {"electrons_per_atom": 0.2, "centre_eV": -2.31, "lower_mark_eV": -4.3, "upper_mark_eV": -0.3}, "Pd 4d": {"electrons_per_atom": 9.3, "centre_eV": -3.13, "lower_mark_eV": -4.5, "upper_mark_eV": -2.1}, "Pt 5d": {"electrons_per_atom": 9.0, "centre_eV": -3.27, "lower_mark_eV": -4.5, "upper_mark_eV": -2.1}, "In 5s": {"electrons_per_atom": 1.2, "centre_eV": -6.24, "lower_mark_eV": -7.7, "upper_mark_eV": -1.7}, "In 5p": {"electrons_per_atom": 2.0, "centre_eV": -3.03, "lower_mark_eV": -5.2, "upper_mark_eV": -0.5}}, "states_at_the_fermi_level_per_eV_per_atom": 0.52, "mean_states_per_eV_per_atom_in_ranges_from_the_fermi_level": {"−1.5 to 0 eV": 0.4, "−0.3 to 0 eV": 0.39, "0 to 0.3 eV": 0.58, "0 to 1.5 eV": 0.62}, "shares_at_the_fermi_level_percent": {"In 5p": 30, "La 5d": 30, "Pt 5d": 10, "Pd 4d": 8, "La 4f": 4, "In 5s": 2, "the rest": 16}, "states_at_the_fermi_level_per_eV_per_atom_of_its_element": {"La 5d": 0.62, "La 4f": 0.085, "Pd 4d": 0.16, "Pt 5d": 0.21, "In 5s": 0.04, "In 5p": 0.62}}, "ground_state": {"method": "r²SCAN", "program": "our DFT code", "energy_above_hull_meV_per_atom": 32, "magnetic_order": "none"}, "notes_on_the_results": {"notes": ["Within 1.5 eV of the Fermi level the density of states, per eV and atom and averaged over about 0.1 eV, is highest (0.76) at +1.00 eV. Within 1.5 eV of the Fermi level it is lowest (0.34) at −1.05 eV."]}, "run_times": {"this_property": ["Our DFT code, r²SCAN single point with density of states (4 atoms, 9×9×9 k-mesh, 17×17×17 k-mesh for the density of states): 1.9 min on 4 vCPUs (Intel Xeon)."]}}